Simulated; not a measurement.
{"series": "Loss of Cl from SnClₙ(OiPr)₄₋ₙ as a radical, in the gas", "what_changes": "the number of Cl ligands, n", "about": "These values are gathered from the members' own records, and the series may have further members that aren't given here. A pair of members is compared in the methods that have both. The methods disagree on it if two put it in opposite orders, each by more than any stated margin, and it's otherwise too close to tell if one is within that margin. Signs are counted likewise. A percentage is null where the mean size is within the margin. Agreement between methods doesn't show that they're right.", "quantities": [{"quantity": "the reaction's enthalpy at 298 K, in kJ/mol", "methods_and_checks": ["Single points, in Gaussian bases, on PBE0-D3(BJ) structures, with shared vibrational and spin–orbit terms. CCSD(T) is in a triple-zeta basis, with MP2's correction to quadruple zeta. A member may never have been made. The check that follows covers only the members that are marked as within it. On 36 measured main-group bond enthalpies (nearly all to H, halogens or alkyls, and none of them to Ga or In), ωB97M-V is off by a mean of 10 kJ/mol (3.1%), and passes the marks that were set beforehand."], "members": [{"member": "SnCl(OiPr)3", "note": "It's within the check.", "ωB97M-V": 373.2, "PBE0-D3(BJ)": 364.3, "r²SCAN-D4": 358.8, "ωB97M(2)": 373.9}, {"member": "SnCl2(OiPr)2", "note": "It's within the check.", "ωB97M-V": 365.1, "PBE0-D3(BJ)": 355.8, "r²SCAN-D4": 351.5, "ωB97M(2)": 365.3, "CCSD(T)": 361.4}, {"member": "SnCl3(OiPr)", "note": "It's within the check.", "ωB97M-V": 354.3, "PBE0-D3(BJ)": 344.9, "r²SCAN-D4": 341.7, "ωB97M(2)": 356.1, "CCSD(T)": 351.0}, {"member": "SnCl4", "note": "It's within the check.", "ωB97M-V": 348.8, "PBE0-D3(BJ)": 341.0, "r²SCAN-D4": 339.5, "ωB97M(2)": 352.1, "CCSD(T)": 346.0}], "agreement": {"margin": 4.0, "all methods": {"on_each_member's_sign": {"agree": 4, "disagree": 0}, "on_each_pair's_order": {"agree": 5, "disagree": 0, "too_close_to_tell": 1}}, "PBE0-D3(BJ) against ωB97M-V": {"on_each_member's_sign": {"agree": 4, "disagree": 0}, "on_each_pair's_order": {"agree": 5, "disagree": 0, "too_close_to_tell": 1}, "mean_difference": -8.85, "mean_absolute_difference_as_percent_of_the_mean_size": 2.5, "mean_absolute_difference_in_changes_between_members_as_percent_of_their_mean_size": 6.2}, "r²SCAN-D4 against ωB97M-V": {"on_each_member's_sign": {"agree": 4, "disagree": 0}, "on_each_pair's_order": {"agree": 5, "disagree": 0, "too_close_to_tell": 1}, "mean_difference": -12.5, "mean_absolute_difference_as_percent_of_the_mean_size": 3.5, "mean_absolute_difference_in_changes_between_members_as_percent_of_their_mean_size": 19.4}, "ωB97M(2) against ωB97M-V": {"on_each_member's_sign": {"agree": 4, "disagree": 0}, "on_each_pair's_order": {"agree": 5, "disagree": 0, "too_close_to_tell": 1}, "mean_difference": 1.5, "mean_absolute_difference_as_percent_of_the_mean_size": 0.4, "mean_absolute_difference_in_changes_between_members_as_percent_of_their_mean_size": 12.4}, "CCSD(T) against ωB97M-V": {"on_each_member's_sign": {"agree": 3, "disagree": 0}, "on_each_pair's_order": {"agree": 3, "disagree": 0}, "mean_difference": -3.27, "mean_absolute_difference_as_percent_of_the_mean_size": 0.9, "mean_absolute_difference_in_changes_between_members_as_percent_of_their_mean_size": 5.5}}}, {"quantity": "the length of the bond that breaks, in Å", "methods_and_checks": ["Relaxed in PBE0-D3(BJ), in the DFT code. On 33 measured gas-phase bond lengths, PBE0-D3(BJ) is off by a mean of 0.009 Å (0.5%), and passes the marks that were set beforehand."], "members": [{"member": "SnCl(OiPr)3", "PBE0-D3(BJ)": 2.326}, {"member": "SnCl2(OiPr)2", "PBE0-D3(BJ)": 2.315}, {"member": "SnCl3(OiPr)", "PBE0-D3(BJ)": 2.304}, {"member": "SnCl4", "PBE0-D3(BJ)": 2.29}]}]}